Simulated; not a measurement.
{"formula": "PbB4O7", "space_group": "Pmn2_1", "property": "Pockels effect", "method": {"name": "r²SCAN perturbation theory for χ⁽²⁾, the Raman tensors, the Born charges and the vibrations at Γ, in a clamped cell at 0 K and at low optical frequency", "program": "The DFT code, with our own scripts for combining those by Veithen, Gonze and Ghosez's formula", "known_error": "In our tests on ten bulk crystals with gaps over 1.5 eV in r²SCAN, a main entry was typically 16% from the measured one and 0.6 to 1.3 times it, but three or four times off against films of AlN and GaN, and other entries were rougher."}, "notes": ["r is in Voigt's notation, with x, y and z along a, b and c. Symmetry gives the entries that aren't listed, and all change sign in the inverted crystal.", "Each largest value is over all polarisations of the light and directions of the field. The field's sense, which isn't given, is the one that makes r positive, and its parts' signs follow that.", "A field E changes the refractive index n by −n³rE/2.", "Where a cation has a lone pair, as Pb, Bi and Sn can, r²SCAN can greatly overstate the polar distortion, as it did in PbTiO₃ and Sn₂P₂S₆.", "The values leave out spin–orbit coupling.", "The remaining notes are on the crystal's structure and ground state.", "The gap in r²SCAN is typically 20 to 30% too narrow, by our tests.", "With spin–orbit coupling a gap in r²SCAN is usually too narrow, so it needn't be nearer the real one than the gap without."], "values": {"largest_r_pm_per_V": 3.09, "largest_n3r_pm_per_V": 22.0, "largest_n3r_over_the_permittivity_along_the_field_pm_per_V": 1.37, "of_the_largest_r": {"light_polarised": "at θ = 42° from z and φ = 90° from x", "field": "at θ = 45° from z and φ = 90° from x", "electrons_part_pm_per_V": 0.21, "ions_part_pm_per_V": 2.88, "clamped_permittivity_along_the_field": 18.2, "vibrations_that_give_most": [{"frequency_cm-1": 104, "part_pm_per_V": 1.92, "kinetic_energy": "43% on Pb, 43% on O and 14% on B"}, {"frequency_cm-1": 79, "part_pm_per_V": 1.28, "kinetic_energy": "45% on Pb, 41% on O and 14% on B"}]}, "of_the_largest_n3r_over_the_permittivity": {"light_polarised": "at θ = 46° from z and φ = 0° from x", "field": "at θ = 37° from z and φ = 0° from x", "refractive_index": 1.92, "r_pm_per_V": 2.66, "electrons_part_pm_per_V": 0.2, "ions_part_pm_per_V": 2.46, "clamped_permittivity_along_the_field": 13.7, "vibrations_that_give_most": [{"frequency_cm-1": 104, "part_pm_per_V": 2.1, "kinetic_energy": "43% on Pb, 43% on O and 14% on B"}, {"frequency_cm-1": 122, "part_pm_per_V": 0.42, "kinetic_energy": "44% on O, 42% on Pb and 14% on B"}]}, "r_pm_per_V": {"r13": 2.45, "r33": 2.4, "r42": 2.2, "r23": 1.9, "r51": 1.19}, "electrons_parts_pm_per_V": {"r13": 0.45, "r33": -0.63, "r42": 0.45, "r23": 0.45, "r51": 0.44}, "ions_parts_pm_per_V": {"r13": 2.0, "r33": 3.02, "r42": 1.76, "r23": 1.46, "r51": 0.75}, "refractive_indices_for_light_polarised": {"along a": 1.919, "along b": 1.927, "along c": 1.922}}, "measured": ["Measured: refractive index 1.915 (at 589 nm, lower of two listed indices).", "Measured: refractive index 1.935 (at 589 nm, higher of two listed indices)."], "structure": {"cell": {"a": 10.858, "b": 4.46, "c": 4.249}, "sites": [["Pb", "2a", 0, 0.1962, 0], ["B", "4b", 0.1221, 0.6741, 0.4926], ["B", "4b", 0.2485, 0.8233, 0.9653], ["O", "2a", 0, 0.7641, 0.3852], ["O", "4b", 0.1367, 0.7304, 0.8245], ["O", "4b", 0.1446, 0.3609, 0.419], ["O", "4b", 0.2194, 0.872, 0.3197]], "relaxed_in": "r²SCAN", "starting_structure": "a measured one from the Crystallography Open Database"}, "ground_state": {"method": "r²SCAN", "program": "dft", "energy_above_hull_meV_per_atom": 0, "magnetic_order": "none"}, "notes_on_the_results": {"notes": ["The electrons' response keeps r²SCAN's own gap, which is about 4.8 eV on its k-mesh, though a mesh can miss the band edges. The cell is clamped, as above its acoustic resonances, so the part that a piezoelectric strain adds is left out.", "The product n³r is largest for about the same light and field as r."]}, "run_times": {"this_property": ["r²SCAN DFPT Raman tensors and χ⁽²⁾ with their ground state (24 atoms, 32 k-points, 50-point k-mesh for the density and further k-points of its own for the field's response): 57 s on 16 vCPUs (AMD EPYC).", "r²SCAN DFPT Γ-point phonons, permittivity and Born charges with their ground state (24 atoms, 60 k-points, further k-points of its own for the field's response): 50 s on 16 vCPUs (AMD EPYC).", "Together these used 29 vCPU-minutes."]}}